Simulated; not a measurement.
{"formula": "La4BCl4", "space_group": "C2/m", "property": "Bader charges", "method": {"name": "r²SCAN+rVV10, with Bader's analysis of the density", "program": "our DFT code", "known_error": "In our tests on over 100 crystals, our DFT code's and VASP's mean charges of an element differed by 0.01 e in the median, and by about 0.3 e at most, in perchlorates, where our DFT code's match a calculation with all the electrons."}, "notes": ["Sites are numbered by element in the order of the structure's list, and are given only where an element's atoms differ by 0.05 e or more.", "A Bader charge is not an oxidation state: in a salt it's usually smaller, and in an alloy it also counts how the atoms share the space.", "Our own script averages the atoms' charges, and gives any maximum of the density on a bond between two like atoms of a non-metal or metalloid to those atoms.", "Electrons between the atoms, as in an electride, count as an atom's unless the density has a maximum there."], "structure": {"cell": {"a": 13.286, "b": 4.1, "c": 10.333, "beta": 120.82}, "sites": [["La", "4i", 0.1857, 0, 0.2782], ["La", "4i", 0.4025, 0, 0.0778], ["B", "2a", 0, 0, 0], ["Cl", "4i", 0.1794, 0, 0.77], ["Cl", "4i", 0.4035, 0, 0.6005]], "relaxed_in": "r²SCAN+rVV10", "starting_structure": "a calculated one from the Alexandria database"}, "values": {"mean_charges_e": {"La": 1.4, "B": -2.18, "Cl": -0.86}, "charges_of_unlike_sites_e": {"La1": 1.47, "La2": 1.34, "Cl1": -0.89, "Cl2": -0.83}, "mean_basin_volumes_Å3": {"La": 24.4, "B": 24.1, "Cl": 29.6}}, "ground_state": {"method": "r²SCAN+rVV10", "program": "our DFT code", "energy_above_hull_meV_per_atom": 8, "magnetic_order": "none"}, "run_times": {"this_property": ["Our DFT code, r²SCAN+rVV10 single point with Bader charges (9 atoms, 400 k-points): 8 s on 16 vCPUs (AMD EPYC)."]}}